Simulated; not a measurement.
{"formula": "CsK2P2", "space_group": "C2/m", "property": "relaxed structure and formation energy", "method": {"name": "r²SCAN+rVV10", "program": "dft", "known_error": "On compounds with a large volume per atom in our tests, it missed measured formation enthalpies by 0.06 eV per atom and volumes by 1.7% on average. Its competing phases and elements may have used any of our builds. Put on one zero, their energies agreed within 0.13 meV per atom in nine of ten, but about one magnetic run in fifty ended in another state."}, "notes": ["The hull is built from a list of measured and predicted phases of these elements, in the same method. Most of those were relaxed by a learned potential and then loosely by DFT, which in a few left the potential's cell as it was.", "The states at the Fermi level are averaged over about 0.1 eV.", "A label such as Cs1 counts that element's sites, in the structure's order.", "The formation energy is relative to bcc Cs, bcc K and black P (measured enthalpies usually start from red P or else from white P, which lies higher).", "Our list of phases has no other structure of this formula, so none was compared."], "caution": "Some of these results are doubtful; see the notes after them.", "structure": {"cell": {"a": 18.386, "b": 7.062, "c": 9.602, "beta": 99.63}, "sites": [["Cs", "4i", 0.1334, 0, 0.3892], ["Cs", "4i", 0.3671, 0, 0.1093], ["K", "4i", 0.0687, 0, 0.7167], ["K", "4i", 0.1734, 0, 0.0318], ["K", "4i", 0.3266, 0, 0.4692], ["K", "4i", 0.4305, 0, 0.7813], ["P", "4g", 0, 0.1526, 0], ["P", "4h", 0, 0.3472, 0.5], ["P", "8j", 0.2493, 0.1526, 0.7496]], "relaxed_in": "r²SCAN+rVV10", "before_relaxation": {"source": "a calculated one from the Alexandria database", "space_group": "C2/c", "cell": {"a": 13.85, "b": 6.056, "c": 9.174, "beta": 101.82}, "sites": [["Cs", "4e", 0, 0.155, 0.25], ["K", "8f", 0.1802, 0.3365, 0.6564], ["P", "8f", 0.1774, 0.1793, 0.9985]]}}, "values": {"formation_energy_eV_per_atom": -0.48, "energy_above_hull_meV_per_atom": 33, "cohesive_energy_eV_per_atom": 2.42, "band_gap_eV": 0.0, "states_at_fermi_level_per_eV_per_atom": 0.51, "unenhanced_sommerfeld_coefficient_mJ_per_K2_per_mol_of_atoms": 1.21, "density_g_per_cm3": 2.95, "volume_Å3_per_atom": 30.73, "magnetic_order": "ferrimagnetic", "kind_of_order_is_decided_in_this_method": false, "net_moment_μB_per_formula_unit": 0.5, "dimensions_of_bonding": 3, "is_polar": false, "nearest_neighbours_Å": {"P–P": 2.16, "K–K": 3.27, "Cs–K": 3.51}, "neighbours": {"Cs1 and Cs2": "8 K at 3.51 to 4.00 Å and 6 P at 3.66 to 3.91 Å [2 more P at 4.25 to 4.26 Å]", "K1, K2, K3 and K4": "1 K at 3.27 to 3.30 Å, 6 P at 3.33 to 3.47 Å and 4 Cs at 3.51 to 4.00 Å", "P1 and P2": "1 P at 2.16 Å, 6 K at 3.33 to 3.36 Å and 2 Cs at 3.74 to 3.75 Å", "P3": "1 P at 2.16 Å, 6 K at 3.38 to 3.47 Å and 4 Cs (2 at 3.66, 1 at 3.90 and 1 at 3.91 Å)"}, "lowest_mixture_of_other_formulas": [{"formula": "K5P4", "space_group": "C2/m", "share_of_atoms": 0.411, "formation_energy_eV_per_atom": -0.547, "structure_is_by_analogy": true}, {"formula": "Cs5P4", "space_group": "C2/m", "share_of_atoms": 0.36, "formation_energy_eV_per_atom": -0.573, "structure_is_from": "Alexandria"}, {"formula": "K3P", "space_group": "P6_3/mmc", "share_of_atoms": 0.229, "formation_energy_eV_per_atom": -0.36, "structure_is_from": "the Materials Project"}], "energy_above_that_mixture_meV_per_atom": 33}, "notes_on_the_results": {"notes": ["DFT reaches this structure both by itself and after a learned potential has taken the relaxation's first steps. No distortion of lower symmetry was looked for, except any that an order of spins or orbitals brings, so the crystal may be unstable against one.", "The crystal's relaxation began in space group C2/c with 10 atoms in the primitive cell, and didn't keep that symmetry.", "The magnetic order is undecided, since a rougher run with opposed spins, which are slight within the atomic spheres, ended near or below parallel spins and wasn't followed up. DFT often gives a metal weak moments that the real one lacks, so this one's may not be real."]}, "run_times": {"relaxation_and_ground_state": ["The learned potential PET-MAD, first guess at the structure, which DFT may not use (10 atoms): 10 s on 4 vCPUs (Intel Xeon).", "r²SCAN+rVV10 single point, 3 runs (10 atoms): from 15 s to 19 s (both of those: 30 k-points, spin-polarised) on 4 vCPUs (Intel Xeon), summing to 51 s.", "r²SCAN+rVV10 single point, 28 runs (spin-polarised, light settings): from 7 s (10 atoms, 98 k-points) to 37 s (20 atoms, 60 k-points) on 16 vCPUs (Intel Xeon), summing to 7.5 min.", "r²SCAN+rVV10 relaxation, 15 runs: from 9 s (10 atoms, 120 k-points, 5 steps) to 9.1 min (20 atoms, 192 k-points, spin-polarised, 12 steps) on 16 vCPUs (Intel Xeon), summing to 20 min.", "r²SCAN+rVV10 single point with band energies, 3 runs (20 atoms, 192 k-points, spin-polarised): from 1.9 min (bands at 37 k-points) to 2.1 min (bands at 214 k-points) on 16 vCPUs (Intel Xeon), summing to 6.1 min.", "Together these used 9.2 vCPU-hours."]}}